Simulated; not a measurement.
{"formula": "Cs2HgZn2Se4", "space_group": "C2/m", "property": "band gap", "method": {"name": "HSE06, without phonons or spin–orbit coupling, but for the values that name the coupling", "program": "dft", "known_error": "In our tests on 150 semiconductors to which it gave 1 to 4 eV, HSE06 missed the measured gap by 0.3 eV on average, and was up to about 1 eV too narrow in ionic ones."}, "notes": ["The change that spin–orbit coupling makes to the gap is from HSE06 made self-consistent with it.", "Coordinates of k are in the reciprocal axes of the conventional cell."], "structure": {"cell": {"a": 16.893, "b": 4.069, "c": 8.004, "beta": 108.31}, "sites": [["Cs", "4i", 0.1252, 0, 0.5277], ["Hg", "2a", 0, 0, 0], ["Zn", "4i", 0.3253, 0, 0.0149], ["Se", "4i", 0.2149, 0, 0.172], ["Se", "4i", 0.4692, 0, 0.2075]], "relaxed_in": "r²SCAN+rVV10", "starting_structure": "a calculated one from the Alexandria database"}, "values": {"band_gap_eV": 1.69, "gap_type": "indirect, but nearly direct", "valence_top_at": "zone-boundary point k = (1, 0, −0.5)", "conduction_bottom_at": "Γ", "least_direct_gap_eV": 1.71, "least_direct_gap_at": "Γ", "band_gap_with_spin_orbit_eV": 1.68, "least_direct_gap_with_spin_orbit_eV": 1.7}, "ground_state": {"method": "r²SCAN+rVV10", "program": "dft", "energy_above_hull_meV_per_atom": 51, "band_gap_eV": 1.29, "band_gap_with_spin_orbit_eV": 1.27, "magnetic_order": "none"}, "run_times": {"this_property": ["HSE06 single point with band energies, 3 runs (9 atoms): from 9 s (15 k-points, bands at 1 k-point) to 33 s (80 k-points, bands at 1 k-point) on 16 vCPUs (Intel Xeon), summing to 74 s.", "HSE06+SOC single point with band energies (9 atoms, 15 k-points, bands at 1 k-point): 89 s on 16 vCPUs (Intel Xeon).", "Together these used 43 vCPU-minutes."]}}